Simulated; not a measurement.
{"formula": "ZrB2", "space_group": "P6/mmm", "property": "the elastic constants, and the bulk, shear and Young's moduli", "method": {"name": "small strains, starting from the crystal as relaxed in vdW-DF2", "program": "VASP 6.6.1", "run_in": "vdW-DF2", "as_run": ["VASP strained the relaxed crystal, in vdW-DF2."], "in_general": "The cell is strained slightly along each independent direction, its atoms are relaxed, and the elastic constants are read from the stresses, in the ground state's own method and magnetic order. The moduli are Hill's means for a dense polycrystal at 0 K. They say how a perfect crystal gives at first, and nothing of when it yields or breaks. Our DFT code, VASP or ABINIT gives the forces and stresses, and our own scripts fit the constants to them. Outside our DFT code they also relax the atoms, and they correct VASP's stress for its cutoff."}, "notes": ["VASP strained the relaxed crystal, in vdW-DF2."], "structure": {"cell": {"a": 3.189, "c": 3.637}, "sites": [["Zr", "1a", 0, 0, 0], ["B", "2d", "1/3", "2/3", 0.5]], "relaxed_in": "vdW-DF2", "starting_structure": "a measured one from the Crystallography Open Database"}, "values": {"bulk_modulus_in_GPa": 217, "shear_modulus_in_GPa": 201, "Young's_modulus_in_GPa": 461}, "notes_on_the_results": {"notes": ["Elastic constants in GPa (atoms relaxed under strains of about 2%, x along a and y in the plane of a and b): C₁₁ = 506, C₁₂ = 62.2, C₁₃ = 112, C₃₃ = 373, C₄₄ = 217.", "A polycrystal, by Hill's mean: bulk modulus 217 GPa, shear modulus 201 GPa, Young's modulus 461 GPa, Poisson's ratio 0.15."]}, "run_times": {"this_calculation": ["The learned potential PET-OMat, finite-difference Hessian to precondition DFT's relaxation, 4 runs (3 atoms): 1 to 10 s each on 4 vCPUs (AMD EPYC), summing to 22 s.", "VASP, vdW-DF2 relaxation in a fixed cell for the elastic constants, 4 runs (3 atoms, 10,580 k-points): from 57 s (1 step) to 6.8 min (3 steps) on 16 vCPUs (AMD EPYC), summing to 13 min.", "Together these used 3.4 vCPU-hours."]}}